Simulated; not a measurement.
{"formula": "Sr2IrNbO6", "space_group": "C2/m", "property": "electronic permittivity and Born charges", "method": {"name": "HSE06 perturbation theory, with the ions held, on the structure from r²SCAN", "program": "dft", "known_error": "In our tests of HSE06 on 19 crystals without moments, the electronic permittivity was typically 2% from the measured one, and at worst 35% too low."}, "notes": ["The indices and the reflectance, at normal incidence, hold well below the gap and above the vibrations, and the polarisability is by Clausius and Mossotti's relation. A single permittivity is a mean over directions, and the single index and the reflectance follow from the mean electronic permittivity. The principal indices are listed lowest first, and the birefringence is their spread.", "Tensors have x along a and y in the plane of a and b, and a Born tensor is that of the atom at its site's listed position, with a row for each direction of the field. An element's sites are numbered in the structure's order.", "The structure's stability wasn't tested in HSE06.", "The values leave out spin–orbit coupling.", "The remaining notes are on the crystal's structure and ground state.", "In our tests on compounds of Rh, Ir, Pd, Pt or Au with oxygen or a halogen, the gap in r²SCAN was typically 30 to 50% narrower than HSE06's, which may itself be too wide.", "With spin–orbit coupling a gap in r²SCAN is usually too narrow, so it needn't be nearer the real one than the gap without."], "structure": {"cell": {"a": 9.752, "b": 5.603, "c": 5.676, "beta": 125.58}, "sites": [["Sr", "4i", 0.2512, 0, 0.7482], ["Ir", "2a", 0, 0, 0], ["Nb", "2d", 0, 0.5, 0.5], ["O", "4i", 0.2538, 0, 0.1992], ["O", "8j", 0.0286, 0.2524, 0.2833]], "relaxed_in": "r²SCAN", "starting_structure": "a calculated one, made by putting other elements into a structure from the Materials Project or the Crystallography Open Database and relaxing it with the learned potential PET-OMat"}, "values": {"electronic_permittivity": 5.59, "refractive_index": 2.36, "principal_refractive_indices": [2.358, 2.359, 2.373], "birefringence": 0.015, "reflectance_below_the_gap": 0.164, "electronic_polarisability_Å3_per_formula_unit": 18.2, "electronic_permittivity_tensor": [[5.59, 0, -0.03], [0, 5.57, 0], [-0.03, 0, 5.61]], "born_charges_e": [{"site": "Sr", "mean": 2.63, "tensor": [[2.62, 0, 0], [0, 2.64, 0], [-0.08, 0, 2.64]]}, {"site": "Ir", "mean": 2.01, "tensor": [[2.08, 0, 0.29], [0, 1.88, 0], [-0.3, 0, 2.08]]}, {"site": "Nb", "mean": 8.33, "tensor": [[8.4, 0, 0.79], [0, 8.28, 0], [-0.89, 0, 8.31]]}, {"site": "O1", "mean": -2.61, "tensor": [[-3.45, 0, -1.89], [0, -1.42, 0], [-1.38, 0, -2.96]]}, {"site": "O2", "mean": -2.6, "tensor": [[-2.2, 0.99, 0.68], [1.23, -3.15, -1.22], [1.02, -1.34, -2.44]]}]}, "ground_state": {"method": "r²SCAN", "program": "dft", "energy_above_hull_meV_per_atom": 4, "magnetic_order": "none"}, "run_times": {"this_property": ["HSE06 single point (10 atoms, 45 k-points): 12 s on 16 vCPUs (AMD EPYC).", "HSE06 DFPT permittivity and Born charges with their ground state (10 atoms, 45 k-points, further k-points of its own for the field's response): 70 s on 16 vCPUs (AMD EPYC).", "Together these used 22 vCPU-minutes."]}}